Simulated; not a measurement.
{"formula": "Ho5Pd2In4", "space_group": "Pbam", "property": "Bader charges", "method": {"name": "r²SCAN, with Bader's analysis of the density", "program": "our DFT code", "known_error": "In our tests on ten compounds of lanthanides with 4f in the core, our DFT code's charge on the lanthanide was 0.03 to 0.08 e higher than VASP's, and no other element's differed by more."}, "notes": ["Sites are numbered by element in the order of the structure's list, and are given only where an element's atoms differ by 0.05 e or more.", "A Bader charge is not an oxidation state: in a salt it's usually smaller, and in an alloy it also counts how the atoms share the space.", "Our own script averages the atoms' charges, and gives any maximum of the density on a bond between two like atoms of a non-metal or metalloid to those atoms.", "Electrons between the atoms, as in an electride, count as an atom's unless the density has a maximum there.", "The remaining notes are on the crystal's structure and ground state.", "Ho is calculated as trivalent, with its 4f electrons held in the core, so their moment and levels are left out. Its PAW file is pslibrary's, regenerated with an added f projector that was set by agreement with VASP."], "structure": {"cell": {"a": 7.995, "b": 18.093, "c": 3.616}, "sites": [["Ho", "2a", 0, 0, 0], ["Ho", "4g", 0.1176, 0.4169, 0], ["Ho", "4g", 0.2438, 0.2198, 0], ["Pd", "4h", 0.0276, 0.3045, 0.5], ["In", "4h", 0.0761, 0.8504, 0.5], ["In", "4h", 0.2093, 0.5684, 0.5]], "relaxed_in": "r²SCAN", "starting_structure": "a calculated one from the Materials Project"}, "values": {"mean_charges_e": {"Ho": 1.42, "Pd": -1.55, "In": -1.01}, "charges_of_unlike_sites_e": {"Ho1": 1.28, "Ho2": 1.38, "Ho3": 1.55, "In1": -0.88, "In2": -1.13}, "mean_basin_volumes_Å3": {"Ho": 18.0, "Pd": 25.0, "In": 30.4}}, "ground_state": {"method": "r²SCAN", "program": "our DFT code", "energy_above_hull_meV_per_atom": 0, "magnetic_order_without_4f_moments": "none"}, "run_times": {"this_property": ["Our DFT code, r²SCAN single point with Bader charges (22 atoms, 180 k-points): 50 s on 16 vCPUs (AMD EPYC)."]}}